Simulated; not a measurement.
{"formula": "MoCoP2", "space_group": "P6_3/mmc", "property": "optical response and colour of a metal", "method": {"name": "r²SCAN", "program": "dft", "known_error": "In our tests on 21 metals, its reflectance near 633 nm missed the measured one by 4 percentage points in the median, but by 19 to 28 in copper, TiN and AuAl₂, and in an earlier test by 38 in VN."}, "notes": ["The spectrum is that of independent particles, without local fields or spin–orbit coupling. The free electrons' damping isn't calculated, but taken as 0.1 eV. The transitions between bands are smeared by 0.1 eV, and their lifetimes, which would smooth peaks and dips, are left out.", "A reflectance is a flat surface's at normal incidence, and the colour is that of its mirror reflection in daylight. They and ε are means over polarisations. The film is free-standing and has that mean ε, and the sunlight is AM1.5G. The sphere is far smaller than the wavelength, and a value for a range is a mean over photon energy. The dip is the lowest clear local minimum from 390 to 750 nm, and its place is only rough.", "The lowest plasmon is taken as the first energy at which ε₁ rises through zero with an ε₂ under 2, or under 5 if that zero is sharp. The strongest peak of energy loss can lie far higher. Over 8 eV ε₁ often grazes zero, so the plasmon can be many eV wide, and another zero could have counted. Its energy hasn't been tested against measurement."], "caution": "The crystal's structure or ground state is in some doubt; see the notes after the results.", "values": {"unscreened_plasma_energy_of_free_electrons_eV": 4.42, "least_unscreened_plasma_energy_over_polarisations_eV": 4.19, "polarisation_of_plasmon_and_onset": "along c", "lowest_plasmon_eV": 22.11, "interband_onset_eV": 0.69, "reflectance_percent": {"450 nm": 51, "550 nm": 44, "633 nm": 50, "650 nm": 50}, "permittivity_at_633_nm": {"ε1": 5.1, "ε2": 20}, "dip_in_reflectance": {"wavelength_nm": 520, "reflectance_percent": 43}, "interband_ε2": {"0.5 eV": 2.2, "0.75 eV": 10, "1 eV": 21, "1.25 eV": 21, "1.5 eV": 25, "2 eV": 19, "3 eV": 17, "5 eV": 11}, "colour_CIELAB": {"L*": 73, "a*": 7, "b*": -4, "C*": 8}, "sunlight_absorbed_by_an_opaque_piece_percent": 49, "daylight_through_a_10_nm_film_percent": 27, "width_of_hyperbolic_range_eV": 0.0, "absorption_of_a_small_sphere_in_water_um2_per_um3": {"400 to 700 nm": 12, "700 to 1350 nm": 4.3}, "mean_interband_ε2_from_800_to_2500_nm": 17}, "structure": {"cell": {"a": 3.294, "c": 11.11}, "sites": [["Mo", "2b", 0, 0, 0.25], ["Co", "2a", 0, 0, 0], ["P", "4f", "1/3", "2/3", 0.1086]], "relaxed_in": "r²SCAN", "starting_structure": "a calculated one from the Materials Project"}, "ground_state": {"method": "r²SCAN", "program": "dft", "energy_above_hull_meV_per_atom": 0, "magnetic_order": "none"}, "notes_on_the_results": {"notes": ["The free electrons' plasma energy is 4.42 eV (4.2 across c and 4.8 along c). The plasmon is given for light polarised along c, where the crystal conducts best. That polarisation's ε₁ first rises through zero at 0.88 eV, but with an ε₂ of 6.8 that is too damped to count as a plasmon. The lowest zero that is sharp, or has little loss, is the plasmon at 22.11 eV.", "Up to 8 eV, the mean ε₂ of the transitions between bands has local peaks of 26 at 1.6 eV, 21 at 2.7 eV and 17 at 5.7 eV. For light polarised along c, the ε₂ of the transitions between bands first reaches 1 at 0.69 eV. A clear window, in which it stays under 1 just above the plasmon, is looked for only where the plasmon lies under 5 eV.", "At 633 nm, depending on the polarisation, it reflects 47% across c and 55% along c, a contrast of 7 points by the unrounded values.", "Between 0.5 and 5 eV, a small sphere of it in water absorbs with its most prominent peak at 4.00 eV, where its cross-section for each volume is 32 μm² per μm³ and ε is 0.51 + 9.7i for the polarisation that absorbs most. The sphere's plasmon needs ε₁ near −3.5 and a small ε₂.", "From 5.83 eV to 6.41 eV, ε₁ is negative for one polarisation and positive for another, and that is the widest of several such stretches. But to count as hyperbolic it has to be larger in size than ε₂ in both, and no such range is 0.05 eV wide. Within that stretch it comes nearest at 6.16 eV, where ε is 2.5 + 13i across c and −3.6 + 18i along c.", "The remaining notes are on the crystal's structure and ground state.", "Learned potentials relaxed some other structures of this formula and put them higher, and DFT didn't calculate them, so one may still be lower."]}, "run_times": {"this_property": ["r²SCAN single point with independent-particle optics (8 atoms, 676 k-points, 54 empty bands): 11 min on 4 vCPUs (AMD EPYC)."]}}